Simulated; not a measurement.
{"formula": "ZrRuTe", "space_group": "F-43m", "property": "elastic stiffness", "method": {"name": "r²SCAN, from the stresses under strains of about 1% with the atoms relaxed, at 0 K", "program": "dft", "known_error": "In our tests of r²SCAN on semiconductors and insulators without moments, the bulk modulus was typically 6% from the measured one (167 crystals), and the shear modulus 4%, mostly too high (57)."}, "notes": ["The constants are the independent ones, in Voigt's notation.", "The first three moduli are a polycrystal's, as Hill's means of Reuss's and Voigt's bounds, and they give the sound speeds and the Debye temperature. The hydrostatic bulk modulus is a single crystal's, in the limit of zero pressure. The minimum conductivity is Cahill's estimate of what vibrations alone would carry in the same solid fully disordered, at high temperature, and isn't the crystal's.", "An elastically stable crystal can still have unstable vibrations.", "The values leave out spin–orbit coupling.", "The remaining notes are on the crystal's structure and ground state.", "The gap in r²SCAN is typically 20 to 30% too narrow, by our tests."], "values": {"bulk_modulus_GPa": 151, "shear_modulus_GPa": 66.7, "young_modulus_GPa": 174, "poisson_ratio": 0.31, "elastically_stable": true, "elastic_constants_GPa": {"C11": 247, "C12": 103, "C44": 63.5}, "density_g_per_cm3": 8.53, "hydrostatic_bulk_modulus_GPa": 151, "bulk_modulus_bounds_GPa": [151, 151], "shear_modulus_bounds_GPa": [66.6, 66.8], "universal_anisotropy_index": 0.02, "bulk_over_shear_modulus": 2.26, "young_moduli_along_x_y_z_GPa": [186, 186, 186], "linear_compressibilities_along_x_y_z_per_TPa": [2.21, 2.21, 2.21], "longitudinal_sound_speed_km_per_s": 5.3, "transverse_sound_speed_km_per_s": 2.8, "mean_sound_speed_km_per_s": 3.13, "debye_temperature_K": 339, "minimum_lattice_thermal_conductivity_W_per_m_K": 0.8}, "structure": {"cell": {"a": 6.292}, "sites": [["Zr", "4a", 0, 0, 0], ["Ru", "4c", 0.25, 0.25, 0.25], ["Te", "4b", 0.5, 0.5, 0.5]], "relaxed_in": "r²SCAN", "starting_structure": "a calculated one from the Open Quantum Materials Database"}, "ground_state": {"method": "r²SCAN", "program": "dft", "energy_above_hull_meV_per_atom": 0, "magnetic_order": "none"}, "run_times": {"this_property": ["r²SCAN relaxation in a fixed cell for the elastic constants, 2 runs (3 atoms, 7×7×7 k-mesh, 4 steps): 14 to 15 s each on 4 vCPUs (AMD EPYC)."]}}